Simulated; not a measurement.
{"property": "migration barrier, by several methods", "host": "CdTe", "host_structure": "zinc-blende", "defect": "interstitial Li", "charge": 1, "unpaired_electrons": 0, "definition": "The highest point of the lowest path that was found on which the guest can travel without end in at least one direction, counted from the defect's lowest form (a form is a relaxed local minimum), at a fixed charge and spin. As for diffusion in equilibrium, the path needn't pass through that form, though a guest that starts there has to get out of it first. The guest may take a host atom's site while that atom stays beside it (within 3.3 Å for the lowest form, unless the path has a lower one, and about 4.7 Å on the way, or 0.3 Å more in the larger cell). It leaves out the energy to form the defect, and any trapping at others. That path is r²SCAN's, for travel in all three dimensions. Only this charge was tried. It needn't be the stable one at a given Fermi level.", "in_every_method": "The structures are r²SCAN's, in fixed supercells on the host's r²SCAN lattice, and the other methods' values are at those. A method shares the doubts of those that it builds on. There is no zero-point, thermal or spin–orbit term, and the two functionals have no added dispersion term. The values are for supercells with no spin polarisation, and a state with opposite moments on two parts of the defect can be lower. A charged cell has a uniform background, and no correction, which would nearly cancel in a barrier.", "check_against_measurements": "Only the two functionals were set against measurements of anything like this defect. The search can miss a lower form or path, which no later method would mend, and a measured barrier can include trapping or be along a harder direction.", "methods": [{"method": "r²SCAN", "program": "dft", "how": "Plane-wave PAW DFT, on the host's r²SCAN lattice, with the supercell fixed and all atoms free. Forms were relaxed from many starts and joined by climbing-image elastic bands, in r²SCAN at 420 eV, in 64 sites with 2×2×2 k-points. The search then went on from its low forms and hops in 128 sites with one mean-value k-point. In all it took 44 relaxations and 10 bands in r²SCAN. r²SCAN's barrier is from single points on the deciding structures, at 520 eV with 2×2×2 k-points. Those runs were made earlier, and aren't among the times below.", "known_error": "It missed 10 loosely measured barriers of interstitials, most in nitrides, by 0.43 eV on average (at worst 1.15 too low).", "barrier_eV": 0.3}, {"method": "HSE06", "program": "dft", "how": "r²SCAN's value, plus the change from r²SCAN to HSE06 in self-consistent single points, in 64 sites at 520 eV with 2×2×2 k-points.", "known_error": "With its own structures it did about as well as r²SCAN on those.", "barrier_eV": 0.3}, {"method": "RPA+ on r²SCAN's orbitals", "program": "dft", "how": "r²SCAN's value, plus the change from r²SCAN to exact exchange with random-phase correlation and a local short-range correction, evaluated once on r²SCAN's orbitals. That is for the whole cell of 64 sites at 500 eV, without the cores' correlation, at the one k-point (½, ½, 0).", "known_error": "It wasn't checked on this sort of defect, and was no nearer than r²SCAN to other guests' measured barriers. Another k-point moved its change by up to 0.24 eV in a test with a small gap, and by 0.03 or less in four others.", "barrier_eV": 0.32, "each_run_with_its_scf": ["64.4 minutes on 32 vCPUs, with 42 GiB", "72.4 minutes on 32 vCPUs, with 42 GiB"]}, {"method": "RPA+ on HSE06's orbitals", "program": "dft", "how": "HSE06's value, plus the change from HSE06 to exact exchange with random-phase correlation and a local short-range correction, evaluated once on HSE06's orbitals. That is for the whole cell of 64 sites at 500 eV, without the cores' correlation, at the one k-point (½, ½, 0).", "known_error": "It wasn't checked on this sort of defect, and was no nearer than r²SCAN to other guests' measured barriers. Other k-points moved its change by up to 0.05 eV in five hops in Si and Ge.", "barrier_eV": 0.32, "each_run_with_its_scf": ["40.8 minutes on 60 vCPUs, with 50 GiB", "92.3 minutes on 60 vCPUs, with 51 GiB"]}, {"method": "CCSD(T) embedded in RPA+", "program": "dft", "how": "The value in RPA+ on HSE06's orbitals, plus the change when coupled cluster with singles, doubles and perturbative triples replaces it for a region around the defect, in the same cell and at the same k-point. It keeps about 8 to 11 virtual natural orbitals for each occupied one, with an MP2 correction for more. The rest of the crystal stays in RPA+.", "known_error": "It wasn't checked on this sort of defect, and was no nearer than r²SCAN to other guests' measured barriers. A larger region or more virtual orbitals moved it by up to 0.03 eV in five simple closed-shell hops.", "why_null": "It wasn't run, since a region of whole shells, with all the nearest neighbours of the atoms that change, would have over about 48 occupied orbitals, the limit that was set for these machines' memory.", "barrier_eV": null}], "structures": {"about": "r²SCAN's places in the smaller cell, in Å, of the atoms near the change, at the minimum and then at the saddle, where like atoms are paired by nearness. The saddle needn't lie beside the minimum, so the arrows needn't show a single hop, and an atom's periodic image may be nearer to the guest than the place that is shown.", "unit_cell_ang": [[6.557, 0.0, 0.0], [0.0, 6.557, 0.0], [0.0, 0.0, 6.557]], "supercell_ang": [[0.0, 0.0, 13.115], [13.115, 0.0, 0.0], [0.0, 13.115, 0.0]], "atoms": ["Li 0.00 0.00 0.00 → 0.92 0.92 -0.92", "Te 1.64 1.64 1.64 → 1.65 1.65 1.62", "Te 1.63 -1.64 -1.63 → 1.65 -1.62 -1.65", "Te -1.64 1.64 -1.63 → -1.62 1.65 -1.65", "Te -1.64 -1.63 1.64 → -1.64 -1.64 1.64", "Cd 3.35 0.00 0.00 → 3.46 -0.09 0.09", "Cd 0.00 3.36 0.00 → -0.09 3.46 0.09", "Cd 0.00 0.00 -3.36 → -0.09 -0.09 -3.46"]}, "run_times": ["r²SCAN single point, in the DFT code, 2 runs (65 atoms): 45 to 61 s each on 16 vCPUs (AMD EPYC).", "HSE06 single point, in the DFT code, 2 runs (65 atoms): 377 to 378 s each on 16 vCPUs (AMD EPYC).", "RPA+ single point on r²SCAN's orbitals, in the DFT code, 2 runs (65 atoms): 3,866 to 4,346 s each on 32 vCPUs (AMD EPYC).", "RPA+ single point on HSE06's orbitals, in the DFT code, 2 runs (65 atoms): 2,449 to 5,540 s each on 60 vCPUs (AMD EPYC, Intel Xeon)."]}